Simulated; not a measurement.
{"material": "ZrO2 with C on 3.12% of the cation sites, stress-free", "wanted": "its permittivity, stiffness and piezoelectric constants", "series": ["ZrO2 with 1 X on cation sites, in a cell of 32 formula units, stress-free: the element X changes", "Fluorite oxides with 1 C on cation sites, in a cell of 32 formula units, stress-free: the host changes", "ZrO2 with n C on cation sites, in a cell of 32 formula units, stress-free: the number n changes"], "method": "Plane-wave PAW DFT in our DFT code, at 0 K, in a neutral periodic cell of 32 formula units, Zr31CO64, with a smooth cutoff centred at 570 eV (510 in HSE06). Structures were searched with the learned potential PET-MAD, and relaxed on the forces of r²SCAN+rVV10. The cations are in one fixed quasi-random arrangement. The search for the tetragonal phase leans against forms in which Hf and Zr lose their eighth bond, so such a form can lie lower. The cell's edges are relaxed and its angles held, but for the monoclinic one. Values in r²SCAN, PBEsol, LDA and HSE06 are each relaxed again in that functional, on its own lattice. Gaps are between the last filled and the first empty level on four k-points that include Γ, after a search for lower electronic states. Optical permittivities and Born charges are by perturbation theory, on k-points that our DFT code refines. The ions' harmonic response, the stiffness and the Berry phases are by finite differences on the k-point (¼, ¼, ¼), and in HSE06 on those four points.", "definitions": "Permittivities are relative and at fixed strain, stiffnesses are at fixed field, and piezoelectric constants are the proper ones. All are those of one domain, with no part from moving walls, hopping defects or a change of phase. Axes 1, 2 and 3 are x, y and z, which lie along or near each cell's a, b and c. In the polar phase a is the long axis, and c points along the polarisation as counted from the fluorite structure. The tetragonal phase has a cell like the fluorite's, and its fourfold axis is that of its largest shift, which is usually a. d33f is along c, with the plane across it clamped. A mean is a third of the trace. The effective polar frequency is that at which one vibration with all the Born charges' strength would give the ions' part of the permittivity. The shifts are means along axis 3, for a field or a strain along it, and linearity is tested only there. Coordinations are Hoppe's effective ones.", "known_errors": ["Mean errors of r²SCAN+rVV10 against measurements at room temperature, with marks that were set beforehand: monoclinic and polar fluorites' static permittivity, 17% on 4 values (mark 25%); bulk yttria-stabilised zirconia's static permittivity, 21% on 4 values (mark 20%) and 44% on 1 change with doping, which misses; doped tetragonal and cubic films' static permittivity, 41% on 6 values (mark 25%), which misses; yttria-stabilised zirconia's optical permittivity, 9% on 1 value (mark 10%).", "For HfO2 and its alloys alone, the sizes were off by these amounts: static permittivity −31 to +145% (8 values).", "For ZrO2 and its alloys alone, the sizes were off by these amounts: static permittivity −11 to +27% (6 values); optical permittivity +9% (1 value).", "Laboratories differ by up to about half on these permittivities. Stiffnesses, piezoelectric constants, strained films and uncompensated vacancies weren't checked against measurements.", "Against denser k-meshes, in one or two doped cells, the semilocal permittivities, stiffnesses and e33 moved by 0.2% at most, and the shears' e by under 2%, but the one k-point splits tetragonal HfO2's two equal principal values by up to 6%.", "In 16 polar cells VASP, along our DFT code's patterns of shifts, differed on average by 2.9% in the ions' part of ε33, 3.7% in e33 and 0.6% in C33.", "In 3 doped hafnias, the standard deviation between two or three quasi-random arrangements was 0 to 2% in the monoclinic phase's mean static permittivity, 1 to 5% in the polar one's, 18 to 39% in the tetragonal one's and 7 to 43% in e33.", "In 5 doped zirconias, the standard deviation between two or three quasi-random arrangements was 0 to 1% in the monoclinic phase's mean static permittivity, 1 to 10% in the polar one's, 2 to 7% in the tetragonal one's and 3 to 32% in e33."], "doubts": ["Some of these results are doubtful; see the notes after them."], "phases": {"polar orthorhombic (Pca2₁)": {"mean_static_permittivity": {"r²SCAN+rVV10": 24.2, "r²SCAN": 25.0, "PBEsol": 25.5, "LDA": 23.8, "HSE06": 24.0}, "static_permittivity_11_22_33": {"r²SCAN+rVV10": [21.0, 24.9, 26.6], "r²SCAN": [21.5, 25.9, 27.6], "PBEsol": [22.2, 26.8, 27.4], "LDA": [20.8, 24.9, 25.6], "HSE06": [20.7, 24.8, 26.6]}, "mean_optical_permittivity": {"r²SCAN+rVV10": 4.97, "r²SCAN": 4.95, "PBEsol": 5.42, "LDA": 5.41, "HSE06": 4.61}, "e33_C_per_m2": {"r²SCAN+rVV10": -1.27, "r²SCAN": -1.11, "PBEsol": -1.18, "LDA": -1.38, "HSE06": -1.06}, "e31_C_per_m2": {"r²SCAN+rVV10": -1.44, "r²SCAN": -1.71, "PBEsol": -1.35, "LDA": -0.98, "HSE06": -1.81}, "e32_C_per_m2": {"r²SCAN+rVV10": -1.63, "r²SCAN": -1.64, "PBEsol": -1.53, "LDA": -1.44, "HSE06": -1.58}, "e15_C_per_m2": {"r²SCAN+rVV10": -0.22, "r²SCAN": -0.28, "PBEsol": -0.23, "LDA": -0.14, "HSE06": -0.31}, "e24_C_per_m2": {"r²SCAN+rVV10": 0.61, "r²SCAN": 0.6, "PBEsol": 0.64, "LDA": 0.66, "HSE06": 0.52}, "d33_pm_per_V": {"r²SCAN+rVV10": -1.7, "r²SCAN": -1.0, "PBEsol": -1.6, "LDA": -2.5, "HSE06": -0.8}, "d31_pm_per_V": {"r²SCAN+rVV10": -2.4, "r²SCAN": -3.8, "PBEsol": -2.3, "LDA": -0.6, "HSE06": -4.3}, "d32_pm_per_V": {"r²SCAN+rVV10": -3.0, "r²SCAN": -2.9, "PBEsol": -2.9, "LDA": -2.7, "HSE06": -2.5}, "d15_pm_per_V": {"r²SCAN+rVV10": -2.8, "r²SCAN": -3.7, "PBEsol": -3.0, "LDA": -1.7, "HSE06": -4.1}, "d24_pm_per_V": {"r²SCAN+rVV10": 7.6, "r²SCAN": 7.7, "PBEsol": 8.6, "LDA": 8.3, "HSE06": 6.4}, "d33f_pm_per_V": {"r²SCAN+rVV10": -3.43, "r²SCAN": -3.01, "PBEsol": -3.3, "LDA": -3.71, "HSE06": -2.77}, "C11_C22_C33_GPa": {"r²SCAN+rVV10": [357, 368, 370], "r²SCAN": [334, 365, 371], "PBEsol": [345, 355, 358], "LDA": [381, 374, 372], "HSE06": [331, 379, 384]}, "C23_C13_C12_GPa": {"r²SCAN+rVV10": [124, 111, 137], "r²SCAN": [123, 102, 126], "PBEsol": [122, 111, 135], "LDA": [131, 128, 154], "HSE06": [125, 99, 124]}, "C44_C55_C66_GPa": {"r²SCAN+rVV10": [80, 81, 114], "r²SCAN": [78, 76, 109], "PBEsol": [75, 77, 108], "LDA": [79, 85, 117], "HSE06": [81, 75, 110]}, "Hill_bulk_and_shear_moduli_GPa": {"r²SCAN+rVV10": [204, 101], "r²SCAN": [197, 98], "PBEsol": [199, 96], "LDA": [217, 102], "HSE06": [198, 100]}, "gap_eV": {"r²SCAN+rVV10": 4.11, "r²SCAN": 4.14, "PBEsol": 3.58, "LDA": 3.55, "HSE06": 5.31}, "lattice_constants_A": {"r²SCAN+rVV10": [5.269, 5.066, 5.085], "r²SCAN": [5.286, 5.078, 5.099], "PBEsol": [5.255, 5.057, 5.073], "LDA": [5.21, 5.021, 5.034], "HSE06": [5.268, 5.065, 5.085]}, "what_explains_them_in_r²SCAN+rVV10": {"volume_per_cation_site_A3": 33.94, "density_g_per_cm3": 5.908, "by_element": {"C": {"coordination": 3.0, "bond_A": 1.288, "bader_charge_e": 2.36, "mean_born_charge_e": 2.54, "shift_against_O_pm_per_MV_per_cm": -0.5, "shift_against_O_pm_per_percent_of_strain": -0.15}, "Zr": {"coordination": 6.7, "bond_A": 2.143, "bader_charge_e": 2.69, "mean_born_charge_e": 5.35, "shift_against_O_pm_per_MV_per_cm": 0.92, "shift_against_O_pm_per_percent_of_strain": -0.99}, "O": {"coordination": 3.2, "bond_A": 2.1, "bader_charge_e": -1.34, "mean_born_charge_e": -2.63}}, "largest_shear_stress_that_the_held_shape_leaves_GPa": 0.4, "anions'_mean_polar_shift_A": 0.274, "effective_polar_frequency_per_cm": 311, "ions'_part_of_the_permittivity_33": {"linear": 21.7, "between fields of ±1 MV/cm": 21.7}, "with_the_ions_clamped": {"e33_C_per_m2": 0.62, "C33_GPa": 433}, "ions'_part_of_e33_C_per_m2": {"linear": -1.88, "between strains of ±0.5%": -1.88}}}, "tetragonal (P4₂/nmc)": {"mean_static_permittivity": {"r²SCAN+rVV10": 45.3, "r²SCAN": 50.3, "PBEsol": 49.8, "LDA": 38.2, "HSE06": 33.6}, "static_permittivity's_principal_values": {"r²SCAN+rVV10": [20.6, 49.1, 66.3], "r²SCAN": [20.4, 53.5, 77.0], "PBEsol": [22.4, 51.1, 75.8], "LDA": [23.2, 43.8, 47.6], "HSE06": [19.8, 37.6, 43.3]}, "mean_optical_permittivity": {"r²SCAN+rVV10": 5.03, "r²SCAN": 5.0, "PBEsol": 5.5, "LDA": 5.51, "HSE06": 4.61}, "gap_eV": {"r²SCAN+rVV10": 4.48, "r²SCAN": 4.49, "PBEsol": 3.91, "LDA": 3.86, "HSE06": 5.74}, "lattice_constants_A": {"r²SCAN+rVV10": [5.192, 5.085, 5.085], "r²SCAN": [5.219, 5.097, 5.097], "PBEsol": [5.17, 5.074, 5.074], "LDA": [5.099, 5.037, 5.036], "HSE06": [5.222, 5.089, 5.103]}, "share_of_Hf_and_Zr_with_eight_bonds_of_those_that_vacancies_allow": {"r²SCAN+rVV10": 0.9, "r²SCAN": 0.77, "PBEsol": 0.9, "LDA": 0.94, "HSE06": 0.52}, "no_value": {"r²SCAN+rVV10": "It's unstable against some strain, so nothing that rests on its stiffness is given."}, "what_explains_them_in_r²SCAN+rVV10": {"volume_per_cation_site_A3": 33.57, "density_g_per_cm3": 5.973, "by_element": {"C": {"coordination": 3.0, "bond_A": 1.296, "bader_charge_e": 2.36, "mean_born_charge_e": 2.66, "shift_against_O_pm_per_MV_per_cm": -2.49}, "Zr": {"coordination": 6.6, "bond_A": 2.148, "bader_charge_e": 2.7, "mean_born_charge_e": 5.43, "shift_against_O_pm_per_MV_per_cm": 2.22}, "O": {"coordination": 3.2, "bond_A": 2.109, "bader_charge_e": -1.34, "mean_born_charge_e": -2.67}}, "largest_shear_stress_that_the_held_shape_leaves_GPa": 1.1, "anions'_mean_tetragonal_shift_along_a_b_c_A": [0.27, 0.05, 0.05], "effective_polar_frequency_per_cm": 217, "ions'_part_of_the_permittivity_33": {"linear": 52.5, "between fields of ±1 MV/cm": 52.4}}}, "monoclinic (P2₁/c)": {"mean_static_permittivity": {"r²SCAN+rVV10": 18.9, "r²SCAN": 19.3, "PBEsol": 19.8, "LDA": 18.6, "HSE06": 18.6}, "static_permittivity's_principal_values": {"r²SCAN+rVV10": [16.1, 19.9, 20.8], "r²SCAN": [16.6, 20.2, 21.2], "PBEsol": [16.9, 20.7, 21.8], "LDA": [15.9, 19.5, 20.5], "HSE06": [16.2, 19.3, 20.3]}, "mean_optical_permittivity": {"r²SCAN+rVV10": 4.79, "r²SCAN": 4.76, "PBEsol": 5.19, "LDA": 5.19, "HSE06": 4.43}, "Hill_bulk_and_shear_moduli_GPa": {"r²SCAN+rVV10": [188, 88]}, "gap_eV": {"r²SCAN+rVV10": 4.12, "r²SCAN": 4.15, "PBEsol": 3.6, "LDA": 3.58, "HSE06": 5.3}, "lattice_constants_A": {"r²SCAN+rVV10": [5.317, 5.151, 5.206], "r²SCAN": [5.342, 5.171, 5.206], "PBEsol": [5.314, 5.148, 5.189], "LDA": [5.263, 5.106, 5.158], "HSE06": [5.329, 5.165, 5.185]}, "what_explains_them_in_r²SCAN+rVV10": {"angles_deg": [90.0, 90.0, 99.3], "volume_per_cation_site_A3": 35.17, "density_g_per_cm3": 5.7, "by_element": {"C": {"coordination": 3.0, "bond_A": 1.284, "bader_charge_e": 2.39, "mean_born_charge_e": 2.67, "shift_against_O_pm_per_MV_per_cm": -0.09}, "Zr": {"coordination": 6.7, "bond_A": 2.14, "bader_charge_e": 2.68, "mean_born_charge_e": 5.27, "shift_against_O_pm_per_MV_per_cm": 0.57}, "O": {"coordination": 3.3, "bond_A": 2.098, "bader_charge_e": -1.34, "mean_born_charge_e": -2.6}}, "largest_shear_stress_that_the_held_shape_leaves_GPa": 0.3, "effective_polar_frequency_per_cm": 355, "ions'_part_of_the_permittivity_33": {"linear": 15.0, "between fields of ±1 MV/cm": 15.0}}}}, "changes": {"from": "ZrO2, stress-free", "the polar phase's mean static permittivity": {"r²SCAN+rVV10": -0.8, "r²SCAN": -0.8, "PBEsol": -0.9, "LDA": -0.7, "HSE06": -0.8, "methods_agree_on_the_sign": "yes"}, "the polar phase's e33, in C/m²": {"r²SCAN+rVV10": 0.39, "r²SCAN": 0.37, "PBEsol": 0.38, "LDA": 0.4, "HSE06": 0.35, "methods_agree_on_the_sign": "yes"}, "the polar phase's d33 with its plane clamped, in pm/V": {"r²SCAN+rVV10": 1.0, "r²SCAN": 0.89, "PBEsol": 0.99, "LDA": 1.05, "HSE06": 0.79, "methods_agree_on_the_sign": "yes"}, "the tetragonal phase's mean static permittivity": {"r²SCAN+rVV10": -3.4, "r²SCAN": -6.5, "PBEsol": -1.7, "LDA": -2.0, "HSE06": -18.7, "methods_agree_on_the_sign": "yes"}, "the monoclinic phase's mean static permittivity": {"r²SCAN+rVV10": -0.9, "r²SCAN": -0.8, "PBEsol": -0.8, "LDA": -0.9, "HSE06": -0.6, "methods_agree_on_the_sign": "yes"}}, "r²SCAN+rVV10_structure_of_the_polar_phase": {"cell_A": [[10.538, 0.0, 0.0], [0.0, 10.133, 0.0], [0.0, 0.0, 10.17]], "fractional_positions": {"C": "0.9451 0.1035 0.9888", "Zr": "0.9871 0.9856 0.5033; 0.0177 0.7623 0.7610; 0.0171 0.7589 0.2439; 0.9843 0.4861 0.9985; 0.9893 0.4956 0.4963; 0.0209 0.2621 0.7414; 0.0115 0.2555 0.2567; 0.7643 0.9805 0.7568; 0.7695 0.9772 0.2538; 0.7411 0.7573 0.0023; 0.7352 0.7545 0.5037; 0.7693 0.4912 0.7478; 0.7667 0.4896 0.2501; 0.7254 0.2675 0.9962; 0.7390 0.2520 0.5005; 0.4867 0.9865 0.0020; 0.4837 0.9859 0.5010; 0.5166 0.7530 0.7528; 0.5165 0.7535 0.2507; 0.4831 0.4917 0.0027; 0.4865 0.4874 0.4984; 0.5176 0.2520 0.7472; 0.5176 0.2529 0.2519; 0.2650 0.9831 0.7556; 0.2650 0.9829 0.2511; 0.2340 0.7587 0.9998; 0.2334 0.7533 0.5021; 0.2671 0.4900 0.7489; 0.2641 0.4857 0.2472; 0.2410 0.2522 0.9909; 0.2384 0.2516 0.4974", "O": "0.8624 0.8471 0.8703; 0.8857 0.8554 0.6281; 0.8675 0.8542 0.3831; 0.8704 0.8364 0.1373; 0.9352 0.5861 0.8217; 0.8184 0.5878 0.5681; 0.9339 0.5864 0.3170; 0.8143 0.5780 0.0652; 0.8666 0.3498 0.8700; 0.8909 0.3588 0.6201; 0.8673 0.3522 0.3733; 0.8818 0.3452 0.1228; 0.9417 0.0955 0.8621; 0.8284 0.0955 0.5921; 0.9311 0.0865 0.3237; 0.8380 0.0865 0.0510; 0.6171 0.8891 0.8773; 0.6357 0.8903 0.6280; 0.6189 0.8893 0.3762; 0.6350 0.8959 0.1248; 0.6831 0.6542 0.8170; 0.5668 0.6557 0.5693; 0.6844 0.6553 0.3219; 0.5678 0.6585 0.0704; 0.6159 0.3904 0.8745; 0.6393 0.3872 0.6240; 0.6178 0.3875 0.3750; 0.6306 0.3943 0.1256; 0.6847 0.1539 0.8241; 0.5716 0.1524 0.5697; 0.6874 0.1528 0.3196; 0.5751 0.1546 0.0724; 0.3733 0.8499 0.8775; 0.3840 0.8513 0.6271; 0.3677 0.8490 0.3761; 0.3897 0.8540 0.1258; 0.4345 0.5850 0.8205; 0.3191 0.5856 0.5704; 0.4345 0.5838 0.3173; 0.3164 0.5842 0.0710; 0.3672 0.3524 0.8730; 0.3885 0.3502 0.6218; 0.3660 0.3518 0.3721; 0.3864 0.3485 0.1221; 0.4338 0.0879 0.8229; 0.3185 0.0850 0.5678; 0.4345 0.0857 0.3209; 0.3125 0.0851 0.0680; 0.1291 0.8866 0.8731; 0.1333 0.8926 0.6256; 0.1169 0.8892 0.3781; 0.1465 0.8742 0.1357; 0.1832 0.6507 0.8229; 0.0678 0.6573 0.5763; 0.1823 0.6482 0.3281; 0.0687 0.6475 0.0728; 0.1164 0.3887 0.8717; 0.1385 0.3893 0.6223; 0.1158 0.3876 0.3735; 0.1335 0.3724 0.1216; 0.1858 0.1591 0.8118; 0.0697 0.1566 0.5689; 0.1803 0.1537 0.3143; 0.0428 0.1415 0.0514"}}, "notes_on_the_results": {"doubts": ["In r²SCAN and HSE06 the tetragonal cell has distorted with the cell's own period, and only 52 to 77% of the Hf and Zr that could have eight bonds keep them. That can halve its permittivity. The other methods are in a less distorted form.", "In r²SCAN+rVV10 the tetragonal cell would deform if it were wholly free, so its permittivity is only that of a held cell. The other methods weren't tested for that."]}, "run_times": ["one phase's search with PET-MAD, and its r²SCAN+rVV10 relaxations in our DFT code, 6 runs (96 atoms): 184 to 415 s each on 8 vCPUs (AMD EPYC).", "r²SCAN+rVV10 relaxations and responses to fields and strains, for 3 phases, in our DFT code (96 atoms): 3,035 s on 16 vCPUs (AMD EPYC).", "the phases relaxed again in r²SCAN, in our DFT code, with steps from PET-MAD (96 atoms): 131 s on 8 vCPUs (AMD EPYC).", "r²SCAN relaxations and responses to fields and strains, for 3 phases, in our DFT code (96 atoms): 1,477 s on 16 vCPUs (AMD EPYC).", "the phases relaxed again in PBEsol, in our DFT code, with steps from PET-MAD (96 atoms): 112 s on 8 vCPUs (AMD EPYC).", "PBEsol relaxations and responses to fields and strains, for 3 phases, in our DFT code (96 atoms): 1,155 s on 16 vCPUs (AMD EPYC).", "the phases relaxed again in LDA, in our DFT code, with steps from PET-MAD (96 atoms): 159 s on 8 vCPUs (AMD EPYC).", "LDA relaxations and responses to fields and strains, for 3 phases, in our DFT code (96 atoms): 768 s on 16 vCPUs (AMD EPYC).", "HSE06 relaxations and responses to fields and strains, for 3 phases, in our DFT code (96 atoms): 364 s on one H200."]}